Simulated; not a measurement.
{"formula": "CdZn3Se4", "space_group": "P-43m", "property": "barrier to an atom's migration", "of": {"atom": "Se", "mechanism": "interstitial", "path": "the easiest"}, "method": {"name": "HSE06 in a supercell, on paths from nudged elastic bands in the learned potential PET-MAD", "program": "The DFT code, with UPET 0.3.1 and ASE 3.30 for the paths", "known_error": "In our tests on 21 barriers of charged defects in insulators, nearly all of them vacancies, HSE06 missed the measured one by 0.16 eV on average and was too low in 17, where r²SCAN missed by 0.13 eV; none of those defects was neutral."}, "notes": ["The barrier is the least energy, above the lowest form of one isolated interstitial, at which the hops that were found join into an endless path. The energy to make the interstitial, its binding to other defects, and zero-point motion are left out.", "The supercell has 64 atoms and repeats every 11.6 Å, with the crystal's lattice held. The supercell is neutral, but its interstitial may pass charge to the crystal's bands, and a real one may be charged. The lattice is r²SCAN's, and HSE06's own could give another barrier.", "The potential's own figures, the hops' lengths and the size corrections come from structures that the learned potential PET-MAD relaxed and DFT didn't. The potential was trained on r²SCAN.", "Each energy has its own size correction, for the strain between the defect and its periodic copies, which the potential finds in a cell of 256 atoms.", "HSE06 samples the supercell's whole zone with one special k-point.", "For such a defect a potential can be much farther from DFT than for a simple ion in a salt.", "The search follows a limited number of forms and hops, and can miss a lower path.", "Fixed settings of the search for hops, unless a run says otherwise: BFGS relaxes the defect's forms to 0.015 eV/Å or for 150 steps, whichever comes first. Each hop is first relaxed halfway along, in up to 5 of the roomiest ways past the atoms in between. Only hops that may bear on a barrier, and a few more, get a band, by one of those ways. Another way gets one only if its middle lies below that band's top, so a lower way can be missed. A band starts with 5 to 9 images between its ends, and has springs of 1 eV/Å² and the improved tangent. FIRE moves it to 0.3 eV/Å or for 25 steps, and then, with its top image climbing and looser limits for the others, to 0.04 eV/Å or for 80 steps. A band that passes a resting place is split there. A top image that hasn't settled is then moved on its own, by BFGS. A hop is given up if its ends relax to other places, if over 0.12 eV/Å is left on its top image, or if an atom jumps over 2.2 Å between images. In a larger cell BFGS relaxes each form and saddle to 0.01 eV/Å or for 110 steps, with a saddle kept from moving along its band. Any band still running 120 minutes into the search is stopped, and so is any relaxation at 180 minutes.", "Fixed settings of DFT's correction of a hop: it takes up to 10 quasi-Newton steps, which start from the potential's force constants and move no atom over 0.2 Å. They end once the next is predicted to change the energy by under 0.02 eV, or 0.06 after the last that is allowed, and that change is added. A saddle whose first forces reach 0.15 eV/Å (rms) is also tested by a step off it, if any step is left. HSE06 takes its own such steps after the semilocal functional's, from that one's geometry and force constants wherever it has settled the cell.", "The remaining notes are on the crystal's structure and ground state.", "The gap in r²SCAN is typically 20 to 30% too narrow, by our tests."], "caution": "The crystal's structure or ground state is in some doubt; see the notes after the results.", "values": {"barrier_eV": 0.17, "path_crosses_the_crystal": "along ⟨110⟩, or along a like direction in a separate row", "hops_calculated_in_DFT": [{"between": "form A and form A", "atoms_move_by_Å": [1.66, 1.26, 1.26], "saddle_above_the_lowest_form_eV": 0.17}], "neighbours_of_the_atom_that_moves_farthest": {"at_the_limiting_saddle": "1 Zn at 2.30 Å and 2 Cd at 3.21 Å", "nearest_other_atom_there": "Se at 2.58 Å", "nearest_Zn_there_had_they_not_moved": "1.64 Å"}, "size_correction_in_the_barrier_eV": -0.02, "by_the_learned_potential_alone": {"barrier_eV": 0.24, "energies_along_the_limiting_hop_without_size_correction_eV": [0.0, 0.1, 0.21, 0.26, 0.21, 0.1, 0.0], "limiting_hop_bows_by_Å": 0.1}}, "structure": {"cell": {"a": 5.783}, "sites": [["Cd", "1a", 0, 0, 0], ["Zn", "3c", 0, 0.5, 0.5], ["Se", "4e", 0.2615, 0.2615, 0.2615]], "relaxed_in": "r²SCAN", "starting_structure": "a calculated one from the Materials Project"}, "ground_state": {"method": "r²SCAN", "program": "dft", "energy_above_hull_meV_per_atom": 14, "magnetic_order": "none"}, "notes_on_the_results": {"notes": ["As the potential relaxes it, without DFT, the interstitial can rest in several forms. Form A is a pair of Se atoms 2.41 Å apart, in place of one on a site of Se. Form B, which is 0.31 eV higher, is a pair of Se atoms 2.49 Å apart, in place of one on a site of Se. Form C, which is 0.33 eV higher, is at (0.27, 0.50, 0.50), with 1 Zn at 2.28 Å and 2 Se at 2.54 to 2.60 Å. Form D, which is 0.38 eV higher, is a pair of Se atoms 2.33 Å apart, in place of one on a site of Se.", "For comparison, r²SCAN by the DFT code puts the limiting saddle 0.12 eV above the same form of the interstitial, with the same correction for the cell's size, where HSE06 has 0.17. r²SCAN's forces were already small for the interstitial and the saddle, which it left as the potential had relaxed them.", "The interstitial and the saddle were both started with a spin, and ended with none.", "On the interstitial as the potential had relaxed it, HSE06 found forces of 0.08 eV/Å (rms), and took 1 step, which moved atoms by up to 0.05 Å. On the saddle as the potential had relaxed it, HSE06 found forces of 0.09 eV/Å (rms), and took 1 step, which moved atoms by up to 0.05 Å.", "Of 40 candidate hops, the potential has a finished band for 9. With no correction for the cell's size, it has the limiting hop's top at 0.26 eV. The lowest hops that this calculation left to the potential are one from form A to form A, of 1.81 Å along ⟨110⟩, with its top at 0.34 eV; one from form B to form C, of 0.86 Å, at 0.37 eV; one from form A to form D, of 1.36 Å, at 0.43 eV. Those with no finished band include one from form D to form D, of 1.45 Å along ⟨110⟩, whose roughly relaxed middle lies at 0.55 eV.", "HSE06's barrier was sought only for the easiest path. In the semilocal functional, the easiest path takes 0.12 eV, and joining hops into one network in all three directions takes 0.30 eV, by a calculation that rests partly on structures which only the potential relaxed.", "In the supercell the potential has 0.26 eV for the saddle that limits its own easiest path, and on the same structures, with no atom moved, a second potential, PET-OMat, has 0.16 eV.", "The remaining notes are on the crystal's structure and ground state.", "Learned potentials relaxed some other structures of this formula and put them higher, and DFT didn't calculate them, so one may still be lower."]}, "run_times": {"this_property": ["HSE06 single point (8 atoms, 32 k-points): 26 s on 16 vCPUs (Intel Xeon).", "HSE06 single point, 4 runs (65 atoms, 1 k-point, spin-polarised): 1.9 to 2.5 min each on 32 vCPUs (AMD EPYC), summing to 9.1 min.", "r²SCAN single point (8 atoms, 32 k-points): 8 s on 4 vCPUs (Intel Xeon Platinum 8259CL).", "r²SCAN single point, 2 runs (65 atoms, 1 k-point, spin-polarised): 21 to 32 s each on 16 vCPUs (AMD EPYC).", "The learned potential PET-MAD, relaxations and nudged elastic bands for an interstitial's hops, then single points of the smaller cell in PET-OMat (65 atoms, at least 9 paths, minima and saddles relaxed again with 257 atoms): 8.3 min on 16 vCPUs (AMD EPYC).", "The learned potential PET-MAD, finite-difference Hessian to precondition DFT's steps, 2 runs (65 atoms): 35 to 55 s each on 4 vCPUs.", "Together these used 7.5 vCPU-hours."]}}